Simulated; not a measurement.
{"title": "Next cycle's ligand exchange, on α-cristobalite SiO₂(101) with 4.9 single silanols per nm²: first BCl₃ binds at O–H and loses Cl as HCl; then H₂O replaces the grafted group's Cl with OH, releasing HCl (twice); and in this step Hf(NMe₂)₄ binds at the grafted group's O–H and loses NMe₂ as HNMe₂", "sort": "next cycle's ligand exchange", "process": "Steps of this sort occur in a precursor's half-cycle of atomic layer deposition. These molecules and this surface are one of many combinations that were calculated for comparison, and need not be a working process.", "equation": "B–O–H* + Hf(NMe₂)₄ → B–O–Hf(NMe₂)₃* + HNMe₂", "notation": "A star marks what is bound to the surface. The atoms before a grafted atom count the surface's hydrogens that its ligands have taken, and it may be bonded to more. NMe₂ is dimethylamido.", "surface": "α-cristobalite SiO₂(101) with 4.9 single silanols per nm², carrying the product of O–H* + BCl₃ → O–BCl₂* + HCl, and then of O–BCl₂* + H₂O → O–BCl(OH)* + HCl, and then of O–BCl(OH)* + H₂O → O–B(OH)₂* + HCl. Its B atom is bonded to one O of the face's own", "molecules": ["BCl₃, boron trichloride", "H₂O, water", "Hf(NMe₂)₄, tetrakis(dimethylamido)hafnium (TDMAH)", "HNMe₂, dimethylamine"], "series": [{"series": "on α-cristobalite SiO₂(101) with 4.9 single silanols per nm²: first BCl₃ binds at O–H and loses Cl as HCl; then H₂O replaces the grafted group's Cl with OH, releasing HCl (twice); and in this step M(NMe₂)₄ binds at the grafted group's O–H and loses NMe₂ as HNMe₂", "what_changes": "the central atom M", "here": "Hf"}, {"series": "on α-cristobalite SiO₂(101) with 4.9 single silanols per nm²: first BCl₃ binds at O–H and loses Cl as HCl; then H₂O replaces the grafted group's Cl with OH, releasing HCl (twice); and in this step HfL₄ binds at the grafted group's O–H and loses L as HL", "what_changes": "the ligand L", "here": "NMe₂"}, {"series": "on α-cristobalite SiO₂(101) with 4.9 single silanols per nm², at a grafted M–OH: Hf(NMe₂)₄ binds at O–H and loses NMe₂ as HNMe₂", "what_changes": "the hydroxide or amide that is grafted beneath", "here": "B(OH)₂"}], "method": {"slab": "The slab was cut from the bulk crystal, with two sheets of tetrahedra. Its lowest layers are held at the bulk's places, and their cut bonds are capped with H. Its top was annealed with the learned potential PET-MAD-S 1.6, and r²SCAN+rVV10 then chose among several forms. The cell has r²SCAN+rVV10's own lattice constants. For this record DFT relaxed all but the 40 held atoms of the slab's 116 (BSi₃₂H₁₇O₆₆), in a periodic cell of 12.86 by 12.86 Å at 99° (1.63 nm²) that is 30 Å high.", "dft": "Plane-wave PAW DFT in our DFT code, with a cutoff of 540 eV (around which the plane waves fade out), the Γ point alone, Gaussian smearing of 0.01 eV and a dipole correction. Each gas is one molecule in a box, at the same cutoff. Structures were converged on r²SCAN+rVV10's own forces, to 0.03 eV/Å unless a doubt says otherwise, by our optimiser, in which a learned potential only chooses the next point. Each energy is then a single point with a search for lower electronic states, magnetic ones included. The values in HSE06-D3(BJ), rev-vdW-DF2, RPBE and ωB97M-V are such single points on r²SCAN+rVV10's structures, and not those methods' own minima or saddles. RPBE has no dispersion term, so can put a state that dispersion binds, as it does a large adsorbed molecule, far too high.", "search": "Paths were searched with the potential PET-MAD (PET-MAD-S 1.6, learned from r²SCAN without spin), with D3(BJ) added. From 6 choices of reacting atoms it relaxed 224 poses with the bonds half made, tried to climb from 32 of them to saddles, and drove the bonds from 20 other starts, and found 44 paths, repeats included. The choices were of these sorts: at an OH bonded to one B, with that group's own hydrogen; at an OH bonded to one B, with the proton of a neighbour, an OH bonded to one B. A second learned potential made 188 further searches for saddles and relaxed 200 poses of the adsorbed gas. The path that is given began as the second potential's proposal. 6 of the lowest paths were then tried in DFT. The record gives one that runs downhill from the gas if there is one, and otherwise the lowest, preferring those without side reactions. Each saddle has a negative curvature in DFT, and was followed down on both sides. A lower path, or another reaction altogether, may exist. Any barrier between the gas and the path's start wasn't searched for in DFT.", "zero_point_terms": "They are harmonic, from the vibrations of 16 atoms at and around the reacting bonds, with all the others held. Each is for r²SCAN+rVV10's own states, and needn't suit a method whose value is between others. None is given for a value whose free molecule isn't wholly among those atoms.", "warnings": "The optimiser's points go through the program's interface for dynamics, which can warn of a trajectory's energy whenever the search jumps to an unrelated structure. A real change of electronic state at a given structure shows against its single point, and is then listed as a doubt."}, "known_errors": ["This sort of step missed our check against measurements. Against 4 measured apparent activation energies, of silanes with silica's OH and of water with Al–CH₃, with zero-point terms added, r²SCAN+rVV10 was off by 0.27 eV on average (31% of their mean size), and too low in 2. On the same structures the error was 0.26 eV (30%) in HSE06-D3(BJ), 0.28 eV (33%) in rev-vdW-DF2, 0.48 eV (56%) in RPBE. Of 5 differences over 0.3 eV between those cases, r²SCAN+rVV10 had the right sign in 3, and was off by 0.45 eV (55%) on average. One reference was measured in supercritical CO₂, and one is our slope through two measured rates. No barrier of a metal precursor, or on a nitride, was checked. As a rough test of energies, one molecule's ligand exchanges in r²SCAN+rVV10 released this share of a whole cycle's measured heat, which includes the film's condensation: 72% for Al₂O₃.", "In 97 random steps of this kind, searched with one potential, a second search with twice the tries found a path more than 0.1 eV lower, or one with no barrier, in 16, where barriers averaged 0.9 eV. Three slower ones hadn't ended, and neither search can find a mechanism that wasn't among its routes.", "On our structures, mostly of non-metals, VASP's single points repeated 133 of r²SCAN+rVV10's barriers to 0.008 eV on average (1% of their mean size), and 159 reaction energies to 0.012 eV (1%). A finer k-mesh moved such values by under 0.01 eV on average (under 1%), and by 0.17 eV at most.", "Energies are electronic ones, extrapolated to no smearing, with no zero-point, thermal or entropy terms and no spin–orbit coupling. They hold for this slab and coverage, and the slab's size wasn't varied for this case."], "doubts": ["Some of these results are doubtful; see the notes after them."], "reacting_bonds": {"site_and_mechanism": "at an OH bonded to one B, with that group's own hydrogen", "bonds_to_form": ["H113–N128", "Hf117–O111"], "bonds_to_break": ["O111–H113"], "bonds_free_to_break_or_stay": ["Hf117–N128"]}, "outcome": "One saddle was found on the path. The path's largest rise is from the path's end to the products apart.", "values": [{"quantity": "barrier", "definition": "The energy of the saddle less that of the adsorbed complex. The path itself starts 0.19 eV above the latter, and no barrier between those two was calculated.", "eV": {"r²SCAN+rVV10": 0.52, "HSE06-D3(BJ)": 0.56, "rev-vdW-DF2": 0.5, "RPBE": 0.64, "ωB97M-V": 0.66}, "agreement": "The slab's 4 methods with dispersion span 0.16 eV, or 31% of r²SCAN+rVV10's value.", "zero_point_term_to_add_eV": {"r²SCAN+rVV10": -0.1}}, {"quantity": "saddle's energy from the gas", "definition": "The energy of the saddle less that of the reactants apart. It's negative where the saddle lies below the gas's level.", "eV": {"r²SCAN+rVV10": -1.43, "HSE06-D3(BJ)": -1.28, "rev-vdW-DF2": -1.2, "RPBE": 0.43, "ωB97M-V": -1.39}, "agreement": "The slab's 4 methods with dispersion agree on the sign, and span 0.23 eV, or 16% of r²SCAN+rVV10's value. RPBE, without dispersion, has the opposite sign to r²SCAN+rVV10."}, {"quantity": "reverse barrier", "definition": "The energy of the saddle less that of the path's end.", "eV": {"r²SCAN+rVV10": 1.31, "HSE06-D3(BJ)": 1.43, "rev-vdW-DF2": 1.33, "RPBE": 1.27, "ωB97M-V": 1.42}, "agreement": "The slab's 4 methods with dispersion span 0.12 eV, or 9% of r²SCAN+rVV10's value.", "zero_point_term_to_add_eV": {"r²SCAN+rVV10": -0.17}}, {"quantity": "largest rise", "definition": "Each method's own largest rise from one state to a later one, between the reactants and the products, among the states that it calculated. In r²SCAN+rVV10 it's from the path's end to the products apart.", "eV": {"r²SCAN+rVV10": 1.59, "HSE06-D3(BJ)": 1.61, "rev-vdW-DF2": 1.63, "RPBE": 1.38, "ωB97M-V": 1.61}, "agreement": "The slab's 4 methods with dispersion span 0.04 eV, or 3% of r²SCAN+rVV10's value.", "zero_point_term_to_add_eV": {"r²SCAN+rVV10": -0.1}}, {"quantity": "adsorption energy", "definition": "The energy of the adsorbed complex less that of the reactants apart. It's negative where the gas binds, before it reacts. Only places near the reacting sites were searched.", "eV": {"r²SCAN+rVV10": -1.95, "HSE06-D3(BJ)": -1.85, "rev-vdW-DF2": -1.7, "RPBE": -0.21, "ωB97M-V": -2.05}, "agreement": "The slab's 4 methods with dispersion agree on the sign, and span 0.35 eV, or 18% of r²SCAN+rVV10's value. RPBE, without dispersion, has the same sign as r²SCAN+rVV10."}, {"quantity": "reaction energy", "definition": "The energy of the products apart less that of the reactants apart. It's negative where the step releases energy. The surface after was relaxed from this path's end, and may not be in its lowest form.", "eV": {"r²SCAN+rVV10": -1.16, "HSE06-D3(BJ)": -1.11, "rev-vdW-DF2": -0.9, "RPBE": 0.53, "ωB97M-V": -1.21}, "agreement": "The slab's 4 methods with dispersion agree on the sign, and span 0.31 eV, or 27% of r²SCAN+rVV10's value. RPBE, without dispersion, has the opposite sign to r²SCAN+rVV10."}, {"quantity": "reaction energy to the lowest product found", "definition": "The same equation's energy, to the lowest product of a separate search over sites and conformers, which a learned potential proposed and DFT relaxed. No path to that product was calculated. This case's series take this value. Its route or site, before it relaxed: at an OH bonded to one B, with that group's own hydrogen. In it O111 is bonded to B110 and Hf117; Hf117 is bonded to N137, N128, N146, O111 and O97.", "eV": {"r²SCAN+rVV10": -1.42, "HSE06-D3(BJ)": -1.43, "rev-vdW-DF2": -1.22, "RPBE": -0.27, "ωB97M-V": -1.49}, "agreement": "The slab's 4 methods with dispersion agree on the sign, and span 0.27 eV, or 19% of r²SCAN+rVV10's value. RPBE, without dispersion, has the same sign as r²SCAN+rVV10."}, {"quantity": "reaction energy before anything leaves", "definition": "The energy of the path's end less that of the reactants apart.", "eV": {"r²SCAN+rVV10": -2.74, "HSE06-D3(BJ)": -2.72, "rev-vdW-DF2": -2.53, "RPBE": -0.84, "ωB97M-V": -2.81}, "agreement": "The slab's 4 methods with dispersion agree on the sign, and span 0.28 eV, or 10% of r²SCAN+rVV10's value. RPBE, without dispersion, has the same sign as r²SCAN+rVV10."}, {"quantity": "desorption energy of what leaves", "definition": "The energy of the products apart less that of the path's end. It includes the surface's relaxation afterwards, and no barrier to it was searched for.", "eV": {"r²SCAN+rVV10": 1.59, "HSE06-D3(BJ)": 1.61, "rev-vdW-DF2": 1.63, "RPBE": 1.38, "ωB97M-V": 1.61}, "agreement": "The slab's 4 methods with dispersion agree on the sign, and span 0.04 eV, or 3% of r²SCAN+rVV10's value. RPBE, without dispersion, has the same sign as r²SCAN+rVV10.", "zero_point_term_to_add_eV": {"r²SCAN+rVV10": -0.1}}], "rate_constants": {"about": "log₁₀ of rates in s⁻¹ over one saddle at one site, by harmonic transition-state theory. Each takes its method's energies, and r²SCAN+rVV10's quantum vibrations of the atoms that the zero-point terms cover, with those under 50 cm⁻¹ raised to that. The spread is that of the methods with dispersion. It isn't the whole error, since tunnelling, other paths, anharmonic motion and the other atoms' entropy are left out. None is given where a barrier is too low for the theory, or from a molecule that the method binds by under 3kT. They haven't been checked against measurements, and aren't rates of growth or etching.", "tables": [{"of": "From the adsorbed complex over the saddle. The molecule can desorb instead, so this doesn't rank gases by how readily they react. The products lie above this saddle, so the whole step can be far slower.", "rates": [{"celsius": 100, "log10_per_second": {"r²SCAN+rVV10": 6.8, "HSE06-D3(BJ)": 6.1, "rev-vdW-DF2": 7.0, "RPBE": 5.1, "ωB97M-V": 4.9}, "spread_in_decades": 2.1}, {"celsius": 200, "log10_per_second": {"r²SCAN+rVV10": 8.0, "HSE06-D3(BJ)": 7.5, "rev-vdW-DF2": 8.2, "RPBE": 6.7, "ωB97M-V": 6.5}, "spread_in_decades": 1.7}, {"celsius": 300, "log10_per_second": {"r²SCAN+rVV10": 8.8, "HSE06-D3(BJ)": 8.3, "rev-vdW-DF2": 8.9, "RPBE": 7.7, "ωB97M-V": 7.5}, "spread_in_decades": 1.4}, {"celsius": 400, "log10_per_second": {"r²SCAN+rVV10": 9.3, "HSE06-D3(BJ)": 9.0, "rev-vdW-DF2": 9.5, "RPBE": 8.4, "ωB97M-V": 8.3}, "spread_in_decades": 1.2}]}, {"of": "Backwards from the path's end over the saddle. The molecule can desorb instead, so this doesn't rank gases by how readily they react.", "rates": [{"celsius": 100, "log10_per_second": {"r²SCAN+rVV10": -2.8, "HSE06-D3(BJ)": -4.4, "rev-vdW-DF2": -3.0, "RPBE": -2.3, "ωB97M-V": -4.3}, "spread_in_decades": 1.6}, {"celsius": 200, "log10_per_second": {"r²SCAN+rVV10": 0.6, "HSE06-D3(BJ)": -0.7, "rev-vdW-DF2": 0.4, "RPBE": 1.0, "ωB97M-V": -0.6}, "spread_in_decades": 1.3}, {"celsius": 300, "log10_per_second": {"r²SCAN+rVV10": 2.7, "HSE06-D3(BJ)": 1.7, "rev-vdW-DF2": 2.6, "RPBE": 3.1, "ωB97M-V": 1.7}, "spread_in_decades": 1.0}, {"celsius": 400, "log10_per_second": {"r²SCAN+rVV10": 4.3, "HSE06-D3(BJ)": 3.4, "rev-vdW-DF2": 4.1, "RPBE": 4.5, "ωB97M-V": 3.4}, "spread_in_decades": 0.9}]}]}, "notes": ["In the potential, 3 of the 44 paths that were found reached the product with no saddle."], "states": {"about": "All of these are r²SCAN+rVV10's, unless a key names another method. An atom's number is its place in the cell, and a bonded neighbour is any atom within about 1.3 times the sum of the covalent radii, which at a saddle can be a mere contact. Energies count from the surface before the step, with any arriving gas far away. An imaginary wavenumber is from DFT's curvature along a direction that the optimiser's model gave, so its size is a lower limit. Stiff vibrations are the harmonic ones above 1300 cm⁻¹, of the atoms around the reacting bonds alone. A slab's gap and edges are those of the whole thin slab at its k-points, surface states and underside included, so they aren't the material's own. Where a molecule has no bound empty level, its LUMO is a state of its box. The dipole is the whole cell's, and is positive where its positive end is on top.", "in_order": [{"state": "the surface before the step", "is": "a minimum", "lengths_Å": {"O111–H113": 0.97}, "stiff_vibrations_per_cm": [1329, 3762], "bonded_neighbours_Å": {"O111": "H113 0.97, B110 1.37", "H113": "O111 0.97"}, "bader_charges_e": {"O111": -1.42, "H113": 0.63}, "gap_eV": {"r²SCAN+rVV10": 6.64, "HSE06-D3(BJ)": 7.72}, "band_edges_from_the_vacuum_eV": {"r²SCAN+rVV10": {"highest_filled": -8.06, "lowest_empty": -1.41}, "HSE06-D3(BJ)": {"highest_filled": -8.96, "lowest_empty": -1.24}}, "dipole_e_Å": 0.04}, {"state": "the arriving gas", "is": "a molecule of HfC₈H₂₄N₄", "lengths_Å": {"Hf117–N128": 2.04}, "bonded_neighbours_Å": {"Hf117": "N119 2.03, N137 2.03, N146 2.04, N128 2.04", "N128": "C127 1.44, C129 1.45, Hf117 2.04"}, "bader_charges_e": {"Hf117": 2.4, "N128": -1.27}, "homo_lumo_gap_eV": {"r²SCAN+rVV10": 4.44, "HSE06-D3(BJ)": 4.79}}, {"state": "the adsorbed complex", "is": "a minimum off the path, the lowest that was found with the gas whole, which may lie at another site", "energy_eV": -1.95, "lengths_Å": {"Hf117–N128": 2.03, "N146–B110": 1.55, "Hf117–B110": 2.64}, "bonded_neighbours_Å": {"B110": "O98 1.41, O114 1.49, O111 1.50, N146 1.55", "Hf117": "N137 2.03, N128 2.03, N119 2.03, N146 2.38, O114 2.42, O111 2.44", "N128": "C129 1.45, C127 1.45, Hf117 2.03", "N146": "C147 1.47, C145 1.47, B110 1.55, Hf117 2.38"}, "bader_charges_e": {"B110": 2.41, "Hf117": 2.46, "N128": -1.26, "N146": -1.44, "sum over the atoms from the gas": 0.06}, "gap_eV": {"r²SCAN+rVV10": 3.68, "HSE06-D3(BJ)": 4.45}, "dipole_e_Å": 0.24, "other_bonds_since_the_reactants": "B110–N146 and O114–Hf117 formed"}, {"state": "the path's start", "is": "a minimum", "energy_eV": -1.76, "lengths_Å": {"H113–N128": 2.07, "Hf117–O111": 3.27, "O111–H113": 0.98, "Hf117–N128": 2.05}, "other_bonds_since_the_reactants": "B110–N146 and O114–Hf117 formed"}, {"state": "the saddle", "is": "a saddle", "energy_eV": -1.43, "lengths_Å": {"H113–N128": 1.38, "Hf117–O111": 2.51, "O111–H113": 1.17, "Hf117–N128": 2.15}, "angles_deg": {"O111–H113–N128": 154, "Hf117–N128–H113": 75, "H113–O111–Hf117": 63, "N128–Hf117–O111": 64}, "imaginary_wavenumber_per_cm": 881, "bonded_neighbours_Å": {"O111": "H113 1.17, B110 1.46, Hf117 2.51", "H113": "O111 1.17, Hf117 2.23", "Hf117": "N119 2.01, N137 2.03, N128 2.15, N146 2.33, H113 2.23, O114 2.25, O111 2.51, B110 2.56, C118 2.80", "N128": "C127 1.46, C129 1.47, Hf117 2.15"}, "bader_charges_e": {"O111": -1.46, "H113": 0.55, "Hf117": 2.47, "N128": -1.26}, "gap_eV": {"r²SCAN+rVV10": 4.47, "HSE06-D3(BJ)": 5.14}, "dipole_e_Å": 0.93, "other_bonds_since_the_reactants": "B110–N146 and O114–Hf117 formed"}, {"state": "the path's end", "is": "a minimum", "energy_eV": -2.74, "lengths_Å": {"H113–N128": 1.02, "Hf117–O111": 2.01, "O111–H113": 2.74, "Hf117–N128": 2.35}, "bonded_neighbours_Å": {"O111": "B110 1.50, Hf117 2.01", "H113": "N128 1.02", "Hf117": "O111 2.01, N137 2.01, N119 2.02, N146 2.28, N128 2.35", "N128": "H113 1.02, C127 1.47, C129 1.48, Hf117 2.35"}, "bader_charges_e": {"O111": -1.44, "H113": 0.44, "Hf117": 2.47, "N128": -1.15}, "gap_eV": {"r²SCAN+rVV10": 4.54, "HSE06-D3(BJ)": 5.12}, "dipole_e_Å": 1.01, "other_bonds_since_the_reactants": "B110–N146 formed"}, {"state": "the surface after the step", "is": "a minimum", "lengths_Å": {"Hf117–O111": 2.01}, "bonded_neighbours_Å": {"O111": "B110 1.48, Hf117 2.01", "Hf117": "N119 2.00, N137 2.01, N146 2.23, O111 2.01, O97 2.39, C136 2.71"}, "bader_charges_e": {"O111": -1.47, "Hf117": 2.47}, "gap_eV": {"r²SCAN+rVV10": 4.37, "HSE06-D3(BJ)": 5.16}, "band_edges_from_the_vacuum_eV": {"r²SCAN+rVV10": {"highest_filled": -5.31, "lowest_empty": -0.94}, "HSE06-D3(BJ)": {"highest_filled": -5.94, "lowest_empty": -0.78}}, "dipole_e_Å": 0.57, "other_bonds_since_the_reactants": "O97–Hf117 and B110–N146 formed"}, {"state": "the leaving gas", "is": "a molecule of C₂H₇N", "lengths_Å": {"H113–N128": 1.01}, "bonded_neighbours_Å": {"H113": "N128 1.01", "N128": "H113 1.01, C129 1.45, C127 1.45"}, "bader_charges_e": {"H113": 0.34, "N128": -1.03}, "homo_lumo_gap_eV": {"r²SCAN+rVV10": 5.15, "HSE06-D3(BJ)": 5.6}}]}, "structures": {"about": "Positions in Å of the reacting groups and the atoms that hold them, with the vacuum along +z. The slab is periodic in its plane, so two bonded atoms may be printed a cell apart. The minima and saddles are r²SCAN+rVV10's.", "the path's start": "B110 1.97 11.10 15.01; O111 3.04 10.10 15.03; H113 3.32 9.96 15.95; O114 2.54 12.48 15.38; Hf117 2.53 12.08 17.58; C118 4.48 13.74 18.80; N119 3.74 13.70 17.55; C120 4.16 14.74 16.65; H121 5.56 13.62 18.64; H122 4.32 14.67 19.35; H123 4.17 12.92 19.47; H124 4.07 15.73 17.12; H125 3.54 14.76 15.75; H126 5.21 14.62 16.34; C127 3.40 9.31 18.72; N128 3.75 10.47 17.91; C129 5.18 10.50 17.63; H130 3.95 9.30 19.67; H131 2.34 9.29 18.95; H132 3.65 8.37 18.20; H133 5.43 11.38 17.03; H134 5.50 9.61 17.07; H135 5.77 10.53 18.56; C136 1.10 13.74 19.82; N137 1.27 12.48 19.12; C138 0.35 11.48 19.64; H139 1.79 14.49 19.42; H140 1.30 13.63 20.90; H141 0.08 14.13 19.71; H142 0.45 10.53 19.11; H143 0.52 11.28 20.71; H144 -0.70 11.81 19.54; C145 -0.20 11.78 16.10; N146 1.01 10.94 16.24; C147 0.58 9.54 16.43; H148 0.08 12.83 15.95; H149 -0.79 11.46 15.24; H150 -0.81 11.71 17.00; H151 1.44 8.89 16.59; H152 -0.09 9.46 17.29; H153 0.04 9.19 15.55", "the saddle": "B110 1.96 11.00 14.96; O111 3.08 10.07 15.05; H113 3.18 9.32 15.94; O114 2.47 12.33 15.60; Hf117 2.83 10.99 17.37; C118 5.20 11.59 18.73; N119 4.41 12.19 17.67; C120 5.01 13.40 17.16; H121 6.20 11.28 18.37; H122 5.33 12.27 19.58; H123 4.71 10.68 19.12; H124 5.20 14.11 17.97; H125 4.35 13.89 16.44; H126 5.97 13.20 16.66; C127 2.80 7.85 17.86; N128 3.52 8.96 17.23; C129 4.95 8.66 17.11; H130 3.19 7.66 18.87; H131 1.74 8.07 17.94; H132 2.91 6.93 17.28; H133 5.46 9.46 16.58; H134 5.10 7.74 16.54; H135 5.41 8.54 18.09; C136 2.09 12.19 20.17; N137 1.80 11.24 19.11; C138 0.61 10.47 19.43; H139 2.97 12.78 19.92; H140 2.28 11.68 21.12; H141 1.25 12.88 20.32; H142 0.36 9.78 18.63; H143 0.76 9.89 20.35; H144 -0.26 11.12 19.59; C145 -0.16 11.58 16.22; N146 0.93 10.60 16.07; C147 0.35 9.28 15.79; H148 0.23 12.56 16.45; H149 -0.75 11.64 15.29; H150 -0.83 11.26 17.03; H151 1.13 8.54 15.60; H152 -0.27 8.94 16.63; H153 -0.29 9.33 14.91", "the path's end": "B110 1.98 11.12 15.02; O111 3.14 10.16 15.02; H113 5.25 8.52 15.60; O114 2.40 12.47 15.44; Hf117 2.94 9.44 16.88; C118 3.53 9.83 19.83; N119 3.32 10.49 18.56; C120 3.55 11.92 18.65; H121 4.54 10.01 20.22; H122 2.82 10.17 20.59; H123 3.41 8.74 19.73; H124 2.88 12.39 19.38; H125 3.39 12.40 17.68; H126 4.58 12.14 18.98; C127 5.55 7.57 17.36; N128 5.18 8.77 16.59; C129 6.14 9.87 16.84; H130 5.43 7.77 18.43; H131 4.90 6.74 17.08; H132 6.60 7.30 17.17; H133 5.88 10.74 16.24; H134 7.15 9.55 16.58; H135 6.10 10.13 17.90; C136 1.66 6.96 18.32; N137 2.23 7.57 17.15; C138 2.17 6.68 16.00; H139 1.62 7.66 19.16; H140 2.23 6.08 18.65; H141 0.63 6.62 18.13; H142 2.62 7.15 15.11; H143 2.73 5.75 16.18; H144 1.14 6.41 15.75; C145 0.33 11.47 16.99; N146 1.06 10.51 16.17; C147 0.11 9.52 15.62; H148 1.01 12.21 17.41; H149 -0.42 12.00 16.39; H150 -0.19 10.96 17.81; H151 0.62 8.82 14.95; H152 -0.36 8.96 16.43; H153 -0.68 10.03 15.04"}, "notes_on_the_results": {"doubts": ["Another proposed path, which might be lower, came to nothing in DFT. It reacted in another way first."]}, "run_times": ["search for the lowest product with the learned potential PET-MAD and D3(BJ), 4 runs (116 to 153 atoms): 556 to 1,122 s each on 16 vCPUs (AMD EPYC).", "first guesses at the step's saddles with the learned potential PET-MAD and D3(BJ), 4 runs (116 to 153 atoms): 311 to 766 s each on 16 vCPUs (AMD EPYC).", "relaxations with a learned potential, and not DFT, 5 runs (114 to 153 atoms): 19 to 57 s each on one shared H100.", "checks of the proposed structures with the learned potential PET-MAD and D3(BJ), 5 runs (116 to 153 atoms): 27 to 1,051 s each on 8 vCPUs (AMD EPYC, Intel Xeon).", "r²SCAN+rVV10 relaxation in our DFT code, with the learned potential PET-MAD choosing the steps, 26 runs (112 to 153 atoms): 25 to 364 s each on 16 vCPUs (AMD EPYC, Intel Xeon).", "r²SCAN+rVV10 single point in our DFT code, with a search for lower electronic states, 29 runs (112 to 153 atoms): 36 to 246 s each on 16 vCPUs (AMD EPYC, Intel Xeon).", "r²SCAN+rVV10 relaxation of a molecule in our DFT code, with the learned potential PET-MAD choosing the steps, 4 runs (3 to 10 atoms): 12 to 31 s each on 8 vCPUs (AMD EPYC, Intel Xeon).", "r²SCAN+rVV10 single point of a molecule in our DFT code, with a search for lower electronic states, 4 runs (3 to 10 atoms): 15 to 37 s each on 8 vCPUs (AMD EPYC).", "search for the step's paths with the learned potential PET-MAD and D3(BJ) (153 atoms): 8,716 s on 16 vCPUs (AMD EPYC).", "searches for saddles and their ends with a learned potential, and not DFT, 3 runs (153 atoms): 49 to 336 s each on one shared H100.", "turning groups about their bonds, with no energies: 5 s on 4 vCPUs (AMD EPYC).", "r²SCAN+rVV10 relaxation of a molecule in our DFT code, with the learned potential PET-MAD choosing the steps (37 atoms): 97 s on 16 vCPUs (AMD EPYC).", "r²SCAN+rVV10 single point of a molecule in our DFT code, with a search for lower electronic states (37 atoms): 53 s on 16 vCPUs (AMD EPYC).", "r²SCAN+rVV10 search for saddles and their ends in our DFT code, with the learned potential PET-MAD choosing the steps (153 atoms): 9,362 s on 16 vCPUs (AMD EPYC).", "rev-vdW-DF2 single point in our DFT code, with a search for lower electronic states, 2 runs (116 to 143 atoms): 70 to 91 s each on 16 vCPUs (AMD EPYC, Intel Xeon).", "RPBE single point in our DFT code, with a search for lower electronic states, 2 runs (116 to 143 atoms): 43 to 55 s each on 16 vCPUs (AMD EPYC).", "HSE06-D3(BJ) single point in our DFT code, with a search for lower electronic states, 2 runs (116 to 143 atoms): 16 to 21 s each on one H200.", "ωB97M-V single point in our DFT code, with a search for lower electronic states, 2 runs (116 to 143 atoms): 33 to 39 s each on one H200.", "rev-vdW-DF2 single point of a molecule in our DFT code, with a search for lower electronic states (37 atoms): 39 s on 16 vCPUs (AMD EPYC).", "RPBE single point of a molecule in our DFT code, with a search for lower electronic states (37 atoms): 22 s on 16 vCPUs (AMD EPYC).", "HSE06-D3(BJ) single point of a molecule in our DFT code, with a search for lower electronic states (37 atoms): 14 s on one H200.", "ωB97M-V single point of a molecule in our DFT code, with a search for lower electronic states (37 atoms): 29 s on one H200.", "rev-vdW-DF2 single point of a molecule in our DFT code, with a search for lower electronic states (10 atoms): 20 s on 8 vCPUs (AMD EPYC).", "RPBE single point of a molecule in our DFT code, with a search for lower electronic states (10 atoms): 13 s on 8 vCPUs (AMD EPYC).", "HSE06-D3(BJ) single point of a molecule in our DFT code, with a search for lower electronic states (10 atoms): 24 s on 8 vCPUs (AMD EPYC).", "ωB97M-V single point of a molecule in our DFT code, with a search for lower electronic states (10 atoms): 57 s on 8 vCPUs (AMD EPYC).", "rev-vdW-DF2 single points on 4 structures in our DFT code, with a search for lower electronic states (153 atoms): 321 s on 16 vCPUs (AMD EPYC).", "RPBE single points on 4 structures in our DFT code, with a search for lower electronic states (153 atoms): 314 s on 16 vCPUs (AMD EPYC).", "HSE06-D3(BJ) single points on 4 structures in our DFT code, with a search for lower electronic states (153 atoms): 63 s on one H200.", "ωB97M-V single points on 4 structures in our DFT code, with a search for lower electronic states (153 atoms): 116 s on one H200.", "r²SCAN+rVV10 force constants by finite differences in our DFT code, 6 runs (37 to 153 atoms): 244 to 1,563 s each on 16 vCPUs (AMD EPYC, Intel Xeon).", "r²SCAN+rVV10 force constants by finite differences in our DFT code (10 atoms): 162 s on 8 vCPUs (AMD EPYC)."]}